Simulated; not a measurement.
{"step": "Al(CH3CH(CH2)CH3)2(hfac)* → Al(CH3CH(CH2)CH3)2* + hfac*", "abbreviations": {"CH3CH(CH2)CH3": "isobutyl, C4H9", "hfac": "hexafluoroacetylacetonate, C5HO2F6"}, "face": "θ-CuAl₂(001)", "about": "Part of a network of reactions for the thermal atomic layer deposition of CuAl2 on itself. The slab was cut from the crystal at rev-vdW-DF2's lattice (a = 6.044, c = 4.870 Å), and is 7.1 Å thick, with its lowest 55% of atoms held and Al outermost. In rev-vdW-DF2 it had the lowest surface energy of 29 endings of 9 low-index faces that aren't polar, each in its smallest cell, at chemical potentials midway between those of the film's equilibria with its two neighbouring solids. In rev-vdW-DF2's tests of this slab with Cl, CO and an adatom, a finer k-mesh than the energies' moved an energy of adsorption by up to 0.07 eV (5.8%), a wider cell (where the site was the same) by 0.02 eV (1.8%), and more held layers by 0.10 eV (8.0%), where the percentages are of those energies' mean size. The film is taken to be this form of the crystal, though it may grow in another, or be amorphous.", "method": "Plane-wave PAW DFT in our DFT code. rev-vdW-DF2 made the structures and vibrations, from starts that learned potentials proposed, and r²SCAN+rVV10, optB88-vdW and RPBE are single points on those structures. optB88-vdW is close kin to rev-vdW-DF2, so their agreement shows little, and RPBE has no dispersion, so it binds large fragments too weakly. A star marks what is adsorbed. Each fragment is alone in its cell on a clean face, where a film that grows is crowded and rough. Energies are electronic, with no zero-point energy unless they say so. The slab is Al80Cu30, with its lowest 60 atoms held, in a cell of 1.83 nm² by 27.5 Å, with a dipole correction. Its k-mesh is 2×2 shifted for structures and 3×3 for energies, which are extrapolated from a Gaussian smearing of 0.2 eV. Each energy had a search for lower electronic states. rev-vdW-DF2's also tested for a magnet, and the other methods have spin only where it found one. Wavenumbers are with the slab held still, so by the reduced mass the stretch of a bond to one of its atoms is too low, by up to about half where that atom is much the lighter. Reactants and products are each at their lowest found, and apart, from runs that aren't among those timed here. Free molecules and solids were relaxed in rev-vdW-DF2 too, in cells and meshes of their own, and each method has one cutoff for them and the slab. Atoms count as bonded within 1.22 times the sum of their covalent radii plus 0.1 Å, and hollows of different stacking aren't told apart.", "search": "The learned potential PET-MAD began 32 scans, and refined the lowest, which it also tried at 24 other places. Another learned potential climbed from 32 copies of the lowest tops. DFT tried 2 of the lowest paths, and a lower one may exist. Moves between sites and conformers are taken to be faster than the step. One calculator jumped between all these structures, which is the likely cause of any warning on its trajectory's energy.", "known_errors": ["Against 15 barriers of small molecules on Ru, Rh, Ir and NiAl, derived from measurements (three are those of functionals that match molecular beams, one of them RPBE), the mean absolute error was 0.41 eV (46% of the mean size) in rev-vdW-DF2, 0.50 (55%) in r²SCAN+rVV10, 0.35 (39%) in optB88-vdW and 0.16 (18%) in RPBE. On average rev-vdW-DF2 put the 7 from the gas 0.56 eV (77%) too low, the 5 splittings on the surface 0.29 eV (31%) too low and the 3 recombinations 0.28 eV (22%) too high. In rev-vdW-DF2, 29 differences between them of over 0.2 eV (0.87 on average) were 58% off, and 86% had the right sign. So rev-vdW-DF2 missed our pass mark (0.2 eV and 25%, with differences under 50% off and 85% right in sign). RPBE met it. Trends between faces are barely tested. No measured case had a halogen, a precursor or a large ligand, or was on Mo or a silicide.", "In all 26 whole reactions that were checked against tabulated enthalpies (of metal halides, carbonyls and RuO₄), all four methods put the way from the gaseous precursor to the film too far uphill, by a mean 1.6 to 1.9 eV a molecule (47% to 57% of the mean size). Their spread doesn't show this error, and how it's shared among the steps is unknown.", "A random 162 steps were searched again on PET-MAD alone, about three times as hard and from another seed. In rev-vdW-DF2 its top was over 0.1 eV lower (about 14% of a typical barrier) in 24, and that much higher in 11. Only 10 of the lower ones were converged saddles that lead to the products, and those were at most 0.5 eV lower.", "As a test of the program alone, VASP made r²SCAN+rVV10 single points on the same structures for 1099 steps of smaller fragments without spin. Its barriers differed from our DFT code's by a mean 0.004 eV (0.6% of their mean size), and by at most 0.03."], "outcome": "The top is a saddle that was converged on DFT's forces, with a negative curvature along its mode. DFT relaxations from its two sides gave the structures before and after it. Those could stop at 0.05 eV/Å, so either may be a shelf and no true minimum. It's the highest point of a path of several stages, not all of which DFT followed.", "top_above_the_reactants_eV": {"rev-vdW-DF2": 0.86, "r²SCAN+rVV10": 0.94, "optB88-vdW": 0.84, "RPBE": 0.77, "range": "0.17 eV, 20% of their mean size (0.10 eV without RPBE)"}, "top_above_the_free_molecule_eV": {"rev-vdW-DF2": -1.83, "r²SCAN+rVV10": -1.82, "optB88-vdW": -2.16, "RPBE": 0.34, "range": "2.50 eV, 163% of their mean size (0.34 eV without RPBE)", "signs": "differ, but only by RPBE's"}, "reaction_energy_eV": {"rev-vdW-DF2": 0.18, "r²SCAN+rVV10": 0.35, "optB88-vdW": 0.13, "RPBE": 0.04, "range": "0.31 eV, 177% of their mean size (0.22 eV without RPBE)", "signs": "agree"}, "rates": {"about": "By transition-state theory, at kT/h over the highest in free energy of the top and the two sides, with no tunnelling, diffusion or count of equivalent paths. Where two fragments meet, a constant is per site, and is to be multiplied by both coverages. The adsorbate's atoms vibrate harmonically on a rigid slab, with imaginary modes and those under 50 cm⁻¹ raised to that, which understates the entropy of what is loosely bound.", "°C": [200, 300, 400], "forward": {"rev-vdW-DF2_zero_point_change_to_the_top_eV": -0.05, "rev-vdW-DF2_prefactor_over_the_top_at_300_°C_per_s": "8.0e+13", "log10_rate_constant_per_s": {"rev-vdW-DF2": [5.2, 6.8, 7.9], "r²SCAN+rVV10": [4.4, 6.1, 7.3], "optB88-vdW": [5.5, 7.0, 8.1], "RPBE": [6.2, 7.6, 8.6], "range": [1.8, 1.5, 1.3], "range_without_RPBE": [1.1, 0.9, 0.8]}}, "backward": {"rev-vdW-DF2_zero_point_change_to_the_top_eV": 0.04, "rev-vdW-DF2_prefactor_over_the_top_at_300_°C_per_s": "7.3e+12", "log10_rate_constant_per_s": {"rev-vdW-DF2": [5.1, 6.5, 7.5], "r²SCAN+rVV10": [6.2, 7.4, 8.2], "optB88-vdW": [4.9, 6.3, 7.3], "RPBE": [4.6, 6.1, 7.1], "range": [1.6, 1.3, 1.1], "range_without_RPBE": [1.3, 1.1, 0.9]}}, "from_the_gas": {"about": "Of an ideal gas that is trapped at every collision, and then either leaves or takes this step, on 15 sites a nm².", "collisions_per_site_and_s_at_10_Pa": [4300.0, 3900.0, 3600.0], "log10_chance_per_collision": {"rev-vdW-DF2": [0.0, 0.0, 0.0], "r²SCAN+rVV10": [0.0, 0.0, 0.0], "optB88-vdW": [0.0, 0.0, 0.0], "RPBE": [-9.9, -9.3, -8.8], "range": [9.9, 9.3, 8.8], "range_without_RPBE": [0.0, 0.0, 0.0]}}}, "in_rev-vdW-DF2": {"apart": {"Al(CH3CH(CH2)CH3)2(hfac)*": "O to 1 Al (×2); C to 1 Al", "Al(CH3CH(CH2)CH3)2*": "Al to 2 Al", "hfac*": "O to 2 Al (×2); C to 1 Al (×2); C to 2 Al"}, "along_the_path": {"before": {"eV_against_the_top_on_the_structures_mesh": -0.42, "parting_Al1–O33_Å": 1.91, "bonded": "Al to 2 Al; O to 1 Al (×2); C to 1 Al"}, "top": {"eV_against_the_top_on_the_structures_mesh": 0.0, "parting_Al1–O33_Å": 2.45, "bonded": "Al to 2 Al; O to 1 Al; C to 1 Al; O to 2 Al"}, "after": {"eV_against_the_top_on_the_structures_mesh": -0.15, "parting_Al1–O33_Å": 3.53, "bonded": "Al to 1 Al; O to 1 Al; C to 1 Al; O to 2 Al"}}, "at_the_top": {"bonds_to_the_slab_Å": {"Al1–Al(s)": [2.71, 3.02], "O28–Al(s)": [1.8], "C32–Al(s)": [2.12], "O33–Al(s)": [1.93, 2.21]}, "own_bonds_Å": {"Al1–C2": 2.0, "C2–C5": 1.53, "C5–C7": 1.53, "C5–C11": 1.53, "Al1–C15": 1.99, "C15–C18": 1.54, "C18–C20": 1.53, "C18–C24": 1.53, "O28–C29": 1.33, "C29–C30": 1.35, "C30–C32": 1.49, "C32–O33": 1.48, "C32–C34": 1.53, "C34–F35": 1.36, "C34–F36": 1.36, "C34–F37": 1.36, "C29–C38": 1.52, "C38–F39": 1.37, "C38–F40": 1.35, "C38–F41": 1.36}, "bader_charge_e": -2.28, "bader_charges_e": {"Al1": 1.78, "C2": -0.66, "C5": 0.08, "C7": 0.02, "C11": 0.01, "C15": -0.67, "C18": 0.09, "C20": 0.03, "C24": 0.01, "O28": -1.33, "C29": 0.61, "C30": -0.07, "C32": -0.09, "O33": -1.4, "C34": 1.69, "F35": -0.64, "F36": -0.63, "F37": -0.66, "C38": 1.72, "F39": -0.65, "F40": -0.63, "F41": -0.62}, "work_function_eV": {"clean": 4.06, "with_it": 4.39}, "largest_move_of_a_slab_atom_Å": 0.68, "wavenumbers_cm-1": "65i 28 30 38 39 46 47 48 59 62 73 75 84 87 103 107 118 142 149 155 175 198 212 231 234 236 257 261 270 282 290 311 340 352 359 373 376 400 411 419 448 483 506 515 554 584 585 605 620 635 656 666 689 729 759 802 805 812 836 886 897 922 927 930 937 938 984 993 1011 1038 1040 1044 1058 1081 1114 1119 1136 1141 1151 1153 1164 1182 1183 1249 1261 1276 1299 1301 1342 1343 1347 1361 1361 1375 1383 1421 1426 1433 1435 1444 1445 1447 1449 1612 2667 2874 2890 2893 2904 2909 2925 2930 2932 2961 2967 2984 2986 2987 2991 2992 3001 3003 3109", "structure_Å": "Al1 0.00 0.00 2.66; C2 -1.52 -0.80 3.68; H3 -1.54 -1.89 3.52; H4 -1.29 -0.66 4.76; C5 -2.91 -0.23 3.38; H6 -3.08 -0.31 2.27; C7 -4.03 -1.01 4.06; H8 -5.02 -0.61 3.80; H9 -3.92 -0.98 5.15; H10 -4.01 -2.07 3.75; C11 -3.00 1.26 3.71; H12 -2.25 1.85 3.16; H13 -3.99 1.67 3.47; H14 -2.82 1.43 4.79; C15 1.52 0.82 3.63; H16 1.97 -0.01 4.21; H17 2.33 1.17 2.96; C18 1.14 1.97 4.59; H19 0.27 1.65 5.20; C20 2.29 2.29 5.55; H21 2.02 3.09 6.25; H22 2.57 1.40 6.14; H23 3.18 2.61 4.99; C24 0.73 3.23 3.82; H25 0.46 4.05 4.50; H26 -0.12 3.05 3.15; H27 1.57 3.58 3.19; O28 3.72 -0.78 2.01; C29 3.89 -1.90 2.69; C30 3.09 -3.00 2.68; H31 3.38 -3.85 3.28; C32 1.77 -3.11 2.00; O33 1.23 -1.80 1.55; C34 0.81 -3.72 3.01; F35 1.21 -4.97 3.36; F36 0.73 -3.00 4.17; F37 -0.47 -3.83 2.55; C38 5.10 -1.85 3.60; F39 6.24 -1.51 2.91; F40 5.36 -3.03 4.22; F41 4.95 -0.91 4.56; Al(s) -0.72 1.22 0.36; Al(s) -0.10 -1.69 0.16; Al(s) 2.86 -0.80 0.43; Al(s) 1.87 -4.25 0.22"}}, "notes": ["Whatever has over nine atoms other than H is in a wider cell than the rest. Each energy is taken against its own cell's clean slab.", "No barrier was sought between the gas and its adsorbed state."], "notes_on_the_results": {"doubts": ["hfac* moves an atom of the slab by 0.89 Å, so it doesn't simply lie on the face as that was cut."]}, "run_times": ["a search for a fragment's poses with the learned potential PET-MAD (151 atoms): 1,744 s on 16 vCPUs (AMD EPYC).", "a search for a step's saddles with the learned potential PET-MAD (151 atoms): 4,596 s on 16 vCPUs (Intel Xeon).", "rev-vdW-DF2 search for a saddle and its ends in our DFT code, with the learned potential PET-MAD choosing the steps, 2 runs (151 atoms): 214 to 1,980 s each on 16 vCPUs (AMD EPYC).", "rev-vdW-DF2 relaxation of a slab in our DFT code (110 atoms): 31 s on 16 vCPUs (AMD EPYC).", "rev-vdW-DF2 single point on a slab in our DFT code, with a search for lower electronic states, 3 runs (110 to 151 atoms): 26 to 775 s each on 16 vCPUs (AMD EPYC, Intel Xeon).", "r²SCAN+rVV10 single point on a slab in our DFT code, with a search for lower electronic states, 2 runs (110 to 151 atoms): 165 to 555 s each on 16 vCPUs (AMD EPYC, Intel Xeon).", "optB88-vdW single point on a slab in our DFT code, with a search for lower electronic states, 2 runs (110 to 151 atoms): 61 to 89 s each on 16 vCPUs (AMD EPYC).", "RPBE single point on a slab in our DFT code, with a search for lower electronic states, 2 runs (110 to 151 atoms): 47 to 134 s each on 16 vCPUs (AMD EPYC).", "searches for saddles and their ends with a learned potential, and not DFT (151 atoms): 33 s on one shared H100.", "rev-vdW-DF2 force constants of an adsorbate by finite differences in our DFT code, 7 runs (151 atoms): 739 to 1,878 s each on 16 vCPUs (AMD EPYC, Intel Xeon)."]}